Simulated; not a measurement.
{"formula": "Nd2Te3", "space_group": "Pnma", "property": "relaxed structure and ground state", "method": {"name": "SCAN", "program": "VASP 6.6.1", "in_general": "The crystal is relaxed with density functional theory in VASP, a plane-wave PAW code, using SCAN, a meta-GGA functional, with spin. DFT starts from a learned potential's guess (PET-MAD or PET-OMat) where that lies near the starting structure, and from the starting structure too where the guess goes far. A few collinear magnetic orders are tried wherever a moment survives, and the relaxation keeps the starting symmetry unless such an order lowers it. All this is at 0 K, for perfectly ordered crystals, without zero-point energy, spin–orbit coupling, a Hubbard U or long-range dispersion forces. VASP gives the energies, forces and stresses, and our own optimiser moves the atoms and the cell, with the stress corrected for the finite cutoff.", "caveats": ["Holding 4f in the core can leave false steps in formation energy against La and Lu, which keep it in the valence. We haven't measured them in SCAN. A frozen 4f shell overstates the lanthanides' contraction. In our r²SCAN tests against measured cells, insulators' volumes were typically 2% too large with Pr or Nd and 1 to 2% too small with Dy to Tm, against 0.5% too large with Y, La or Lu.", "Spin–orbit coupling, which is left out, may narrow or close this gap. In our tests on 257 tellurides, pooled over methods from PBE and r²SCAN to hybrids and G₀W₀, it took 0.2 eV off the gap in the median, and up to 0.6.", "Our PAW files hold the 4f electrons of Nd in the core, as those of a trivalent ion, so its 4f moments and levels are left out unless a method treats that shell by name."]}, "notes": ["Nd is calculated as trivalent, with its 4f electrons held in the core, so their moment and levels are left out.", "Holding 4f in the core can leave false steps in formation energy against La and Lu, which keep it in the valence. We haven't measured them in SCAN. A frozen 4f shell overstates the lanthanides' contraction. In our r²SCAN tests against measured cells, insulators' volumes were typically 2% too large with Pr or Nd and 1 to 2% too small with Dy to Tm, against 0.5% too large with Y, La or Lu."], "structure": {"cell": {"a": 12.332, "b": 4.427, "c": 12.024}, "sites": [["Nd", "4c", 0.0155, 0.25, 0.1877], ["Nd", "4c", 0.196, 0.25, 0.4985], ["Te", "4c", 0.1192, 0.25, 0.9441], ["Te", "4c", 0.2741, 0.25, 0.1974], ["Te", "4c", 0.4575, 0.25, 0.8765]], "relaxed_in": "SCAN", "starting_structure": "a measured one from the Crystallography Open Database", "before_relaxation": {"space_group": "Pnma", "cell": {"a": 12.186, "b": 4.387, "c": 11.869}, "sites": [["Nd", "4c", 0.0153, 0.25, 0.1876], ["Nd", "4c", 0.196, 0.25, 0.4993], ["Te", "4c", 0.1196, 0.25, 0.9431], ["Te", "4c", 0.274, 0.25, 0.2], ["Te", "4c", 0.4562, 0.25, 0.8764]]}}, "values": {"volume_Å3_per_atom": 32.82, "density_g_per_cm3": 6.79, "formation_energy_eV_per_atom": -1.638, "band_gap_eV": 0.16, "least_direct_gap_eV": 0.16, "magnetic_order_without_4f_moments": "none"}, "measured": ["Measured at 153 K: a = 12.186 Å, b = 4.387 Å and c = 11.869 Å (Ijjaali and Ibers, Acta Crystallographica C, 2002; COD 2012921). The relaxed volume is 3.5% larger. In the measured cell, the relaxed fractional coordinates put every atom within 0.04 Å of its measured place."], "notes_on_the_results": {"notes": ["Relaxed Nd₂Te₃: space group Pnma, 20 atoms in the primitive cell, 32.82 Å³ per atom, 6.79 g/cm³", "Neighbours: Nd1 has 7 Te (5 at 3.19, 1 at 3.20 and 1 at 3.28 Å). Nd2 has 8 Te (7 at 3.24 to 3.30 and 1 at 3.75 Å). Te1 has 5 Nd (2 at 3.19, 1 at 3.20 and 2 at 3.24 Å). Te2 has 5 Nd (1 at 3.19, 3 at 3.28 and 1 at 3.75 Å). Te3 has 5 Nd (2 at 3.19, 2 at 3.26 and 1 at 3.30 Å).", "Formation energy: −1.638 eV per atom, from double hcp Nd (space group P6_3/mmc) and trigonal Te (space group P3_121).", "Magnetism: no moments survive from a start with parallel spins. Nd's 4f moment is left out, since its 4f electrons are held in the core.", "Band gap (SCAN): 0.16 eV, direct, at Γ. Spin–orbit coupling, which is left out, may narrow or close this gap. In our tests on 257 tellurides, pooled over methods from PBE and r²SCAN to hybrids and G₀W₀, it took 0.2 eV off the gap in the median, and up to 0.6."]}, "run_times": {"this_calculation": ["The learned potential PET-OMat, first guess at the structure, which DFT may not use (20 atoms): 19 s on 4 vCPUs (Intel Xeon).", "VASP, SCAN single point (20 atoms, 12 k-points, spin-polarised, light settings): 8.9 min on 4 vCPUs (AMD EPYC).", "VASP, SCAN single point (20 atoms, 32 k-points): 3.6 min on 16 vCPUs (AMD EPYC).", "The learned potential PET-OMat, finite-difference Hessian to precondition DFT's relaxation (20 atoms): 8 s on 4 vCPUs (Intel Xeon).", "VASP, SCAN relaxation (20 atoms, 32 k-points, 3 steps): 9.1 min on 16 vCPUs (AMD EPYC).", "VASP, SCAN single point with band energies (20 atoms, 32 k-points, bands at 52 k-points): 14 min on 16 vCPUs (AMD EPYC).", "Together these used 7.9 vCPU-hours."]}}